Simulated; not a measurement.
{"formula": "Mn5SiB2", "space_group": "I4/mcm", "property": "relaxed structure and formation energy", "method": {"name": "r²SCAN", "program": "dft", "known_error": "On magnetic metals in our tests, it missed measured formation enthalpies by 0.08 eV per atom and volumes by 2% on average."}, "notes": ["A learned potential took the relaxation's first steps, and DFT finished it. No distortion of lower symmetry was looked for, except any that an order of spins or orbitals brings, so the crystal may be unstable against one.", "The hull is built from a list of measured and predicted phases of these elements, in the same method. Most of those were relaxed by a learned potential and then loosely by DFT, which in a few left the potential's cell as it was.", "In our tests the cohesive energies of 22 transition metals missed by 0.4 eV per atom on average, and a compound carries its elements' errors in proportion.", "The states at the Fermi level are averaged over about 0.1 eV.", "A label such as Mn1 counts that element's sites, in the structure's order.", "Our list of phases has no other structure of this formula, so none was compared.", "r²SCAN can give a metal moments that are too large, or that the real one lacks, and can choose the wrong order."], "values": {"formation_energy_eV_per_atom": -0.348, "energy_above_hull_meV_per_atom": 12, "cohesive_energy_eV_per_atom": 4.5, "band_gap_eV": 0.0, "states_at_fermi_level_per_eV_per_atom": 0.52, "unenhanced_sommerfeld_coefficient_mJ_per_K2_per_mol_of_atoms": 1.23, "density_g_per_cm3": 6.65, "volume_Å3_per_atom": 10.13, "magnetic_order": "ferromagnetic", "kind_of_order_is_decided_in_this_method": true, "net_moment_μB_per_formula_unit": 9.68, "dimensions_of_bonding": 3, "is_polar": false, "nearest_neighbours_Å": {"B–B": 1.87, "Mn–B": 2.16, "Mn–Si": 2.39}, "neighbours": {"Mn1": "4 B at 2.23 Å, 8 Mn at 2.51 Å and 2 Si at 2.60 Å", "Mn2": "3 B (2 at 2.16 and 1 at 2.19 Å), 2 Si at 2.39 Å and 11 Mn at 2.51 to 3.03 Å", "Si": "10 Mn (8 at 2.39 and 2 at 2.60 Å)", "B": "1 B at 1.87 Å and 8 Mn (4 at 2.16, 2 at 2.19 and 2 at 2.23 Å)"}, "shortest_distances_of_other_pairs_Å": {"Si–Si": 3.95}, "lowest_mixture_of_other_formulas": [{"formula": "MnB", "space_group": "Pnma", "share_of_atoms": 0.5, "formation_energy_eV_per_atom": -0.468, "structure_is_from": "the Materials Project"}, {"formula": "Mn5Si3", "space_group": "P6_3/mcm", "share_of_atoms": 0.333, "formation_energy_eV_per_atom": -0.378, "structure_is_from": "the Materials Project"}, {"formula": "Mn", "share_of_atoms": 0.167}], "energy_above_that_mixture_meV_per_atom": 12}, "measured": ["The measured magnetic order is ferromagnetic, on a polycrystal (ElMeligy et al., Journal of Alloys and Compounds, 2021).", "The measured Curie temperature is 406 K, the lowest of four reported values, up to 470 K (quoted by Adeniji et al., Chemistry of Materials, 2025).", "A real order can be non-collinear, or repeat over a longer distance than any of the few arrangements that are calculated.", "Measured: saturation moment per atom 0.7662 μB (polycrystal, 5 K, SQUID magnetometry).", "Measured: saturation moment per atom 0.7664 μB (polycrystal, 5 K, SQUID magnetometry)."], "structure": {"cell": {"a": 5.584, "c": 10.397}, "sites": [["Mn", "4c", 0, 0, 0], ["Mn", "16l", 0.1698, 0.6698, 0.1364], ["Si", "4a", 0, 0, 0.25], ["B", "8h", 0.3816, 0.8816, 0]], "relaxed_in": "r²SCAN", "before_relaxation": {"source": "a calculated one from the Materials Project", "space_group": "I4/mcm", "cell": {"a": 5.559, "c": 10.329}, "sites": [["Mn", "4c", 0, 0, 0], ["Mn", "16l", 0.1668, 0.6668, 0.1371], ["Si", "4a", 0, 0, 0.25], ["B", "8h", 0.379, 0.879, 0]]}}, "notes_on_the_results": {"notes": ["The formation energy is relative to antiferromagnetic δ-Mn (lower in r²SCAN than its usual form), diamond Si and α-rhombohedral B.", "The relaxed crystal is itself among the listed phases, one from the Materials Project, and the Materials Project or the COD lists a sample in its space group."]}, "run_times": {"relaxation_and_ground_state": ["r²SCAN single point, 4 runs (16 atoms): from 10 s (288 k-points, light settings) to 56 s (288 k-points, spin-polarised, light settings) on 4 vCPUs, summing to 2.2 min.", "r²SCAN single point, 19 runs (spin-polarised): from 11 s to 7.8 min (both of those: 16 atoms, 245 k-points, light settings) on 16 vCPUs, summing to 21 min.", "r²SCAN relaxation, 3 runs (spin-polarised): from 66 s (16 atoms, 245 k-points, 6 steps) to 15 min (32 atoms, 128 k-points, 9 steps) on 16 vCPUs, summing to 21 min.", "r²SCAN single point, with its SCF unconverged (16 atoms, 288 k-points, spin-polarised, light settings): 2.3 min on 4 vCPUs (AMD EPYC).", "r²SCAN single point with band energies (16 atoms, 600 k-points, bands at 153 k-points, spin-polarised): 41 s on 16 vCPUs (AMD EPYC).", "Together these used 12 vCPU-hours."]}}